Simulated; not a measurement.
{"formula": "K2YSbTe4", "space_group": "P2/m", "property": "relaxed structure and formation energy", "method": {"name": "r²SCAN+rVV10", "program": "dft"}, "notes": ["A learned potential took the relaxation's first steps, and DFT finished it. No distortion of lower symmetry was looked for, except any that an order of spins or orbitals brings, so the crystal may be unstable against one.", "The values with spin–orbit coupling rest on a further run, with no atom moved. All the others leave it out.", "The hull is built from a list of measured and predicted phases of these elements, in the same method. Most of those were relaxed by a learned potential and then loosely by DFT, which in a few left the potential's cell as it was.", "In our tests the cohesive energies of 22 transition metals missed by 0.4 eV per atom on average, and a compound carries its elements' errors in proportion.", "A label such as K1 counts that element's sites, in the structure's order.", "The formation energy is relative to bcc K, hcp Y (ferromagnetic in r²SCAN+rVV10, unlike the real metal; the moments lower that metal by about 40 meV per Y atom), rhombohedral Sb and trigonal Te.", "Our list of phases has no other structure of this formula, so none was compared.", "The gap in r²SCAN+rVV10 is typically 20 to 30% too narrow, by our tests.", "With spin–orbit coupling a gap in r²SCAN+rVV10 is usually too narrow, so it needn't be nearer the real one than the gap without."], "structure": {"cell": {"a": 7.782, "b": 4.455, "c": 8.49, "beta": 107.49}, "sites": [["K", "1a", 0, 0, 0], ["K", "1e", 0.5, 0.5, 0], ["Y", "1f", 0, 0.5, 0.5], ["Sb", "1g", 0.5, 0, 0.5], ["Te", "2m", 0.2378, 0, 0.71], ["Te", "2n", 0.2637, 0.5, 0.2905]], "relaxed_in": "r²SCAN+rVV10", "before_relaxation": {"source": "a calculated one from the Alexandria database", "space_group": "P2/m", "cell": {"a": 7.857, "b": 4.506, "c": 8.623, "beta": 107.46}, "sites": [["K", "1a", 0, 0, 0], ["K", "1e", 0.5, 0.5, 0], ["Y", "1f", 0, 0.5, 0.5], ["Sb", "1g", 0.5, 0, 0.5], ["Te", "2m", 0.2365, 0, 0.7066], ["Te", "2n", 0.2642, 0.5, 0.294]]}}, "values": {"formation_energy_eV_per_atom": -1.136, "energy_above_hull_meV_per_atom": 3, "cohesive_energy_eV_per_atom": 3.51, "band_gap_eV": 1.5, "gap_is_direct": false, "least_direct_gap_eV": 1.56, "density_g_per_cm3": 4.73, "volume_Å3_per_atom": 35.09, "magnetic_order": "none", "formation_energy_with_spin_orbit_eV_per_atom": -1.126, "band_gap_with_spin_orbit_eV": 1.38, "least_direct_gap_with_spin_orbit_eV": 1.38, "dimensions_of_bonding": 3, "is_polar": false, "nearest_neighbours_Å": {"Sb–Te": 3.09, "Y–Te": 3.09, "K–Te": 3.49}, "neighbours": {"K1": "6 Te (4 at 3.49 and 2 at 3.50 Å) [KTe₆ octahedron, angles 79 to 101°]", "K2": "6 Te at 3.49 Å [KTe₆ octahedron, angles 79 to 101°]", "Y": "6 Te (2 at 3.09 and 4 at 3.10 Å) [YTe₆ octahedron, angles 87 to 93°]", "Sb": "6 Te at 3.09 Å [SbTe₆ octahedron]", "Te1": "1 Sb at 3.09 Å, 2 Y at 3.10 Å and 3 K (2 at 3.49 and 1 at 3.50 Å)", "Te2": "2 Sb at 3.09 Å, 1 Y at 3.09 Å and 3 K at 3.49 Å"}, "lowest_mixture_of_other_formulas": [{"formula": "KYTe2", "space_group": "R-3m", "share_of_atoms": 0.5, "formation_energy_eV_per_atom": -1.666, "structure_is_from": "the Materials Project"}, {"formula": "KSbTe2", "space_group": "R-3m", "share_of_atoms": 0.5, "formation_energy_eV_per_atom": -0.611, "structure_is_by_analogy": true}], "energy_above_that_mixture_meV_per_atom": 3}, "notes_on_the_results": {"notes": ["Through its 6 Te, Y shares edges with 2 Y and 4 Sb. Through its 6 Te, Sb shares edges with 4 Y and 2 Sb. That count leaves out K.", "The relaxed crystal is itself among the listed phases, one from Alexandria.", "No moments survive from a start with parallel spins.", "The band gap is indirect, from the zone-boundary point k = (0, 0.5, 0) to the zone-boundary point k = (0.5, 0, 0). The least direct gap lies at the zone-boundary point k = (0.5, 0, 0). Here k is in the reciprocal axes of the conventional cell."], "on_the_method": {"known_error": "On compounds with a large volume per atom in our tests, it missed measured formation enthalpies by 0.06 eV per atom and volumes by 1.7% on average. Its competing phases and elements may have used any of our builds. Put on one zero, their energies agreed within 0.13 meV per atom in nine of ten, but about one magnetic run in fifty ended in another state."}}, "run_times": {"relaxation_and_ground_state": ["The learned potential PET-MAD, first guess at the structure, which DFT may not use (8 atoms): 9 s on 4 vCPUs (Intel Xeon).", "r²SCAN+rVV10 single point, 2 runs (8 atoms): 11 s (24 k-points) and 19 s (32 k-points, spin-polarised) on 4 vCPUs (Intel Xeon).", "r²SCAN+rVV10 relaxation (8 atoms, 32 k-points, 6 steps): 27 s on 4 vCPUs (Intel Xeon).", "r²SCAN+rVV10 relaxation (8 atoms, 140 k-points, 4 steps): 7 s on 16 vCPUs (AMD EPYC).", "r²SCAN+rVV10 single point with band energies (8 atoms, 32 k-points, bands at 97 k-points): 16 s on 16 vCPUs (Intel Xeon).", "r²SCAN+rVV10 single point with band energies (8 atoms, 32 k-points, bands at 27 k-points): 18 s on 4 vCPUs (Intel Xeon).", "r²SCAN+rVV10+SOC single point with band energies, 2 runs (8 atoms, 24 k-points): 10 s (bands at 11 k-points) and 11 s (with a search for the band edges over many further k-points) on 16 vCPUs (Intel Xeon).", "Together these used 17 vCPU-minutes."]}}